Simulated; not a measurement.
{"formula": "Ti4O7", "space_group": "P-1", "property": "relaxed structure and ground state", "method": {"name": "r²SCAN", "program": "VASP 6.6.1", "in_general": "The crystal is relaxed with density functional theory in VASP, a plane-wave PAW code, using r²SCAN, a meta-GGA functional, with spin. DFT starts from a learned potential's guess (PET-MAD or PET-OMat) where that lies near the starting structure, and from the starting structure too where the guess goes far. A few collinear magnetic orders are tried wherever a moment survives, and the relaxation keeps the starting symmetry unless such an order lowers it. All this is at 0 K, for perfectly ordered crystals, without zero-point energy, spin–orbit coupling, a Hubbard U or long-range dispersion forces. VASP gives the energies, forces and stresses, and our own optimiser moves the atoms and the cell, with the stress corrected for the finite cutoff."}, "structure": {"cell": {"a": 5.617, "b": 6.885, "c": 7.16, "alpha": 63.62, "beta": 70.73, "gamma": 75.08}, "sites": [["Ti", "2i", 0.1762, 0.1094, 0.2603], ["Ti", "2i", 0.2035, 0.0845, 0.7587], ["Ti", "2i", 0.2741, 0.6236, 0.5912], ["Ti", "2i", 0.2806, 0.6428, 0.0894], ["O", "2i", 0.0265, 0.1705, 0.5234], ["O", "2i", 0.0829, 0.3779, 0.7665], ["O", "2i", 0.1726, 0.7765, 0.7989], ["O", "2i", 0.2038, 0.9508, 0.0691], ["O", "2i", 0.3604, 0.3413, 0.0861], ["O", "2i", 0.3999, 0.532, 0.3463], ["O", "2i", 0.4585, 0.8984, 0.3726]], "relaxed_in": "r²SCAN", "starting_structure": "a measured one from the Crystallography Open Database", "before_relaxation": {"space_group": "P-1", "cell": {"a": 5.594, "b": 6.913, "c": 7.13, "alpha": 64.09, "beta": 70.98, "gamma": 75.32}, "sites": [["Ti", "2i", 0.1813, 0.0987, 0.2582], ["Ti", "2i", 0.1875, 0.1005, 0.7573], ["Ti", "2i", 0.2826, 0.6281, 0.5915], ["Ti", "2i", 0.2828, 0.6319, 0.0892], ["O", "2i", 0.0271, 0.1692, 0.5218], ["O", "2i", 0.0862, 0.3862, 0.7631], ["O", "2i", 0.1762, 0.7792, 0.8001], ["O", "2i", 0.2091, 0.9468, 0.0622], ["O", "2i", 0.3536, 0.3404, 0.083], ["O", "2i", 0.3915, 0.5318, 0.3456], ["O", "2i", 0.4602, 0.8956, 0.373]]}}, "values": {"volume_Å3_per_atom": 10.55, "density_g_per_cm3": 4.34, "formation_energy_eV_per_atom": -3.28, "cohesive_energy_eV_per_atom": 6.76, "band_gap_eV": 0.37, "least_direct_gap_eV": 0.4, "magnetic_order": "antiferromagnetic", "net_spin_moment_μB_per_formula_unit": 0.0, "largest_atomic_spin_moment_μB": 0.3}, "measured": ["Measured at an unlisted temperature: a = 5.594 Å, b = 6.913 Å, c = 7.130 Å, α = 64.09°, β = 70.98° and γ = 75.32° (Hodeau and Marezio, Journal of Solid State Chemistry, 1979; COD 1008049). The relaxed volume is 0.1% smaller. In the measured cell, the relaxed fractional coordinates put every atom within 0.13 Å of its measured place."], "notes_on_the_results": {"notes": ["Relaxed Ti₄O₇: space group P-1, 22 atoms in the primitive cell, 10.55 Å³ per atom, 4.34 g/cm³", "Neighbours: Ti1, Ti2, Ti3 and Ti4 have 6 O at 1.83 to 2.23 Å [TiO₆ octahedron, uneven bonds, angles 75 to 107°]. O1, O3 and O4 have 4 Ti at 1.98 to 2.23 Å. O2, O5, O6 and O7 have 3 Ti at 1.83 to 2.10 Å. The shortest Ti–Ti distance is 2.86 Å.", "Formation energy: −3.280 eV per atom, from ω-Ti (space group P6/mmm, lower in r²SCAN than its usual form) and O₂ molecules.", "Cohesive energy: 6.76 eV per atom, from free atoms. The elements' own are Ti 4.67, O 2.81.", "Magnetism: antiferromagnetic, with no net moment. Spins are opposed in all of the Ti1–Ti2 pairs at 2.86 Å and in none of the Ti1–Ti3 pairs at 2.91 Å. The pairs that O bridges at over 140° are Ti–O–Ti at 3.83 Å (141°), all parallel. The moments within atomic spheres, whose radii are about 0.4 of each atom's shortest bond and so grow with it, are Ti1 ±0.29, Ti2 ±0.19, Ti3 ±0.26, Ti4 ±0.30 μB.", "This is the lowest state found from eight collinear starts. On the structure relaxed from parallel spins, rougher runs with fewer k-points give the states these energies in meV per Ti, by the share of pairs that are opposed: parallel (0.3 μB on only half of the Ti), 0; none of Ti3–Ti3 at 2.85 Å, none of Ti4–Ti4 at 2.85 Å, all of Ti3–Ti4 at 3.49 Å, all at 3.54 Å, all at 3.58 Å, all at 3.62 Å and none of Ti3–Ti3 at 5.22 Å (0.3 μB on only half of the Ti), +4.6; none of Ti3–Ti3 at 2.85 Å and all at 5.22 Å (0.3 μB on only 1/4 of the Ti), +16.0. The order that ends lowest has all of Ti1–Ti2 at 2.82 Å, all of Ti3–Ti3 at 2.85 Å, all of Ti4–Ti4 at 2.85 Å, none of Ti3–Ti4 at 3.49 Å, all at 3.54 Å, all of Ti1–Ti4 at 3.54 Å, all of Ti3–Ti4 at 3.58 Å, none at 3.62 Å, all of Ti1–Ti4 at 3.75 Å and all of Ti3–Ti3 at 5.22 Å opposed. With each relaxed and with the full k-points, this state lies 4.7 meV per Ti below parallel spins. The list leaves out further states, from +16.6 up.", "Band gap (r²SCAN): 0.37 eV, indirect, from a point near k = (0.2, −0.26, 0.07) to a point near k = (−0.44, 0.14, 0.06). The least direct gap is 0.40 eV, at a point near k = (0.19, −0.27, 0.07). Here k is in the reciprocal axes of the conventional cell."]}, "run_times": {"this_calculation": ["The learned potential PET-MAD, first guess at the structure, which DFT may not use (22 atoms): 12 s on 4 vCPUs (AMD EPYC).", "VASP, r²SCAN single point (22 atoms, 24 k-points, spin-polarised, light settings): 5.0 min on 4 vCPUs (AMD EPYC).", "VASP, r²SCAN single point, 9 runs: from 3.7 min (22 atoms, 64 k-points, light settings) to 38 min (44 atoms, 32 k-points, spin-polarised, light settings) on 16 vCPUs, summing to 2.1 h.", "VASP, r²SCAN single point, 2 runs (22 atoms, 210 k-points, spin-polarised): 28 to 29 min each on 32 vCPUs (AMD EPYC).", "The learned potential PET-OMat, finite-difference Hessian to precondition DFT's relaxation, 2 runs (22 atoms): 12 to 13 s each on 4 vCPUs (AMD EPYC).", "VASP, r²SCAN relaxation, 2 runs (22 atoms, 100 k-points, spin-polarised): 22 min (4 steps) and 67 min (8 steps) on 32 vCPUs (AMD EPYC).", "VASP, r²SCAN single point with band energies (22 atoms, 100 k-points, bands at 371 k-points, spin-polarised): 65 min on 32 vCPUs (AMD EPYC).", "Together these used 147 vCPU-hours."]}}